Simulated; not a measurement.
{"formula": "Mn3Si2Te6", "space_group": "P-31c", "property": "dielectric response", "method": {"name": "r²SCAN+rVV10 finite displacements for the vibrations and the Born charges, by forces and Berry phases, and HSE06 perturbation theory for the electronic permittivity, at 0 K, in its magnetic order", "program": "dft", "known_error": "In our tests of this method on magnetic insulators in which HSE06 gave a value, most of them with a U, the electronic permittivity was typically 5% from the measured one (12 crystals, whose mean errors reached 10%), and the static one typically 7% (15, many measured at room temperature, whose mean errors reached 21%)."}, "notes": ["Perturbation theory here doesn't take r²SCAN with spin, so the electronic permittivity is HSE06's, on the same structure.", "The indices and the reflectance, at normal incidence, hold well below the gap and above the vibrations, and the polarisability is by Clausius and Mossotti's relation. A single permittivity is a mean over directions, and the single index and the reflectance follow from the mean electronic permittivity. The principal indices are listed lowest first, and the birefringence is their spread.", "Tensors have x along a and y in the plane of a and b, and a Born tensor is that of the atom at its site's listed position, with a row for each direction of the field. An element's sites are numbered in the structure's order.", "The listed frequencies are harmonic, at Γ and transverse, with each degenerate set given once. Stability away from Γ wasn't calculated.", "The values leave out spin–orbit coupling.", "The remaining notes are on the crystal's structure and ground state.", "Without a U, the gap in r²SCAN+rVV10 of a compound with moments on an open d shell can be several times too narrow.", "With spin–orbit coupling a gap in r²SCAN+rVV10 is usually too narrow, so it needn't be nearer the real one than the gap without.", "r²SCAN+rVV10 can choose the wrong magnetic order, or give one to a crystal that really has none."], "caution": "Some of these results are doubtful; see the notes after them.", "structure": {"cell": {"a": 7.026, "c": 14.075}, "sites": [["Mn", "2c", "1/3", "2/3", 0.25], ["Mn", "4f", "1/3", "2/3", 0.0018], ["Si", "4e", 0, 0, 0.0824], ["Te", "12i", 0.0024, 0.347, 0.6281]], "relaxed_in": "r²SCAN+rVV10", "starting_structure": "a calculated one from the Open Quantum Materials Database"}, "values": {"static_permittivity": 15.2, "electronic_permittivity": 9.53, "ionic_permittivity": 5.65, "refractive_index": 3.09, "principal_refractive_indices": [2.869, 3.192, 3.192], "birefringence": 0.323, "reflectance_below_the_gap": 0.261, "electronic_polarisability_Å3_per_formula_unit": 53.1, "static_permittivity_tensor": [[16.0, 0, 0], [0, 16.0, 0], [0, 0, 13.6]], "electronic_permittivity_tensor": [[10.2, 0, 0], [0, 10.2, 0], [0, 0, 8.23]], "born_charges_e": [{"site": "Mn1", "mean": 3.03, "tensor": [[2.64, 0, 0], [0, 2.64, 0], [0, 0, 3.81]]}, {"site": "Mn2", "mean": 2.45, "tensor": [[2.69, -0.15, 0], [0.15, 2.69, 0], [0, 0, 1.97]]}, {"site": "Si", "mean": 1.79, "tensor": [[2.43, 0.46, 0], [-0.46, 2.43, 0], [0, 0, 0.51]]}, {"site": "Te", "mean": -1.92, "tensor": [[-2.38, 0.26, 0.47], [0.22, -1.91, 0.17], [0.57, -0.03, -1.46]]}], "infrared_active_frequencies_cm-1": [34, 62, 76, 77, 90, 92, 105, 119, 130, 135, 144, 169, 222, 355, 355], "permittivity_that_each_adds": [0.0, 0.08, 0.29, 0.04, 0.27, 0.06, 0.34, 0.99, 0.11, 1.12, 1.78, 0.0, 0.11, 0.42, 0.03], "other_optical_frequencies_cm-1": [48, 53, 56, 62, 65, 65, 87, 92, 97, 101, 108, 110, 114, 122, 136, 137, 142, 144, 147, 152, 167, 169, 229, 358, 361, 478, 481], "highest_polar_longitudinal_frequency_cm-1": 367}, "measured": ["Measured: highest zone-centre phonon 486.7 cm⁻¹ (trigonal P-31c, single crystal, 100 K, polarised Raman)."], "ground_state": {"method": "r²SCAN+rVV10", "program": "dft", "energy_above_hull_meV_per_atom": 3, "magnetic_order": "ferrimagnetic"}, "notes_on_the_results": {"notes": ["Of the 5.65 that the ions add to the mean permittivity, 1.78 comes from the vibration at 144 cm⁻¹ (kinetic energy 56% Mn and 43% Te), 1.12 from that at 135 cm⁻¹ (61% Mn and 38% Te) and 0.99 from that at 119 cm⁻¹ (77% Mn and 22% Te). The lowest vibration that adds 0.1 or more is at 76 cm⁻¹ (70% Te and 24% Mn), and adds 0.29. The polar vibrations' mean frequency, weighted by what each adds and taken over inverse squares, is 125 cm⁻¹. That leaves out those under 76 cm⁻¹, which together add only 0.08.", "The lowest optical vibration's kinetic energy is 78% Te and 17% Mn, and the highest one's 99% Si.", "Where the gap without exact exchange is narrow or closed, as it is here, HSE06's electronic permittivity can be far off.", "Whether it has a gap depends on its magnetic state, since it is a metal in at least one other that was tried.", "The structure's symmetry forbids piezoelectricity.", "For comparison, the crystal was relaxed again and calculated wholly in PBEsol, with a U of 3.9 eV on Mn, without dispersion forces. Its volume there is 0.9% larger. Its gap on the k-mesh is then 0.77 eV. That gives a mean electronic permittivity of 11.42 and a static one of 16.8, with the lowest vibration at 30 cm⁻¹. That relaxation, and any run in PBEsol with phonons or Berry phases, count in this record's times, but not in its values.", "The remaining notes are on the crystal's structure and ground state.", "In rougher runs, whose k-points may differ, another magnetic order lies only 3.4 meV per Mn above the one that is given, and has a gap in r²SCAN+rVV10 that is about 0.4 eV wider.", "The ground state's band edges weren't searched for again with spin–orbit coupling, so its gap with that may be too wide."]}, "run_times": {"this_property": ["r²SCAN+rVV10 finite-difference Γ-point phonons with their ground state (22 atoms, 48 k-points, spin-polarised): 16 min on 16 vCPUs (AMD EPYC).", "r²SCAN+rVV10 single point with Berry-phase polarisation, 12 runs (22 atoms, 108 k-points, spin-polarised): 3.7 to 13 min each on 16 vCPUs (AMD EPYC), summing to 2.2 h.", "HSE06 single point (22 atoms, 18 k-points, spin-polarised): 84 s on 16 vCPUs (AMD EPYC).", "HSE06 DFPT permittivity and Born charges with their ground state (22 atoms, 18 k-points, further k-points of its own for the field's response, spin-polarised): 69 min on 32 vCPUs (AMD EPYC).", "PBEsol+U single point (22 atoms, 32 k-points, spin-polarised): 30 s on 4 vCPUs (AMD EPYC).", "PBEsol+U single point, 2 runs (22 atoms, spin-polarised): 15 s (75 k-points) and 19 s (96 k-points) on 16 vCPUs (AMD EPYC).", "PBEsol+U relaxation (22 atoms, 32 k-points, spin-polarised, 6 steps): 23 s on 16 vCPUs (AMD EPYC).", "PBEsol+U single point with band energies, 2 runs (22 atoms, 75 k-points, spin-polarised): 24 s (bands at 10 k-points) and 40 s (bands at 35 k-points) on 16 vCPUs (AMD EPYC).", "PBEsol+U DFPT Γ-point phonons, permittivity and Born charges with their ground state (22 atoms, 48 k-points, further k-points of its own for the field's response, spin-polarised): 5.8 min on 16 vCPUs (AMD EPYC).", "Together these used 78 vCPU-hours."]}}